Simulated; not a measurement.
{"formula": "BaAu4Al8Si", "space_group": "P4mm", "property": "Bader charges", "method": {"name": "r²SCAN, with Bader's analysis of the density", "program": "our DFT code", "known_error": "In our tests on over 100 crystals, our DFT code's and VASP's mean charges of an element differed by 0.01 e in the median, and by about 0.3 e at most, in perchlorates, where our DFT code's match a calculation with all the electrons."}, "notes": ["Sites are numbered by element in the order of the structure's list, and are given only where an element's atoms differ by 0.05 e or more.", "A Bader charge is not an oxidation state: in a salt it's usually smaller, and in an alloy it also counts how the atoms share the space.", "Our own script averages the atoms' charges, and gives any maximum of the density on a bond between two like atoms of a non-metal or metalloid to those atoms.", "Electrons between the atoms, as in an electride, count as an atom's unless the density has a maximum there.", "The values leave out spin–orbit coupling."], "values": {"mean_charges_e": {"Ba": 1.21, "Au": -3.37, "Al": 1.77, "Si": -1.9}, "charges_of_unlike_sites_e": {"Au1": -3.87, "Au2": -3.73, "Au3": -3.66, "Au4": -2.23, "Al1": 1.69, "Al2": 1.85, "Al3": 1.84, "Al4": 1.71}, "mean_basin_volumes_Å3": {"Ba": 24.2, "Au": 37.2, "Al": 8.5, "Si": 29.3}}, "structure": {"cell": {"a": 4.329, "c": 14.441}, "sites": [["Ba", "1a", 0, 0, 0], ["Au", "1a", 0, 0, 0.2875], ["Au", "1a", 0, 0, 0.6964], ["Au", "1b", 0.5, 0.5, 0.4927], ["Au", "1b", 0.5, 0.5, 0.8991], ["Al", "2c", 0.5, 0, 0.1906], ["Al", "2c", 0.5, 0, 0.3907], ["Al", "2c", 0.5, 0, 0.5958], ["Al", "2c", 0.5, 0, 0.797], ["Si", "1b", 0.5, 0.5, 0.0853]], "relaxed_in": "r²SCAN", "starting_structure": "a calculated one, made by putting other elements into a structure from the Materials Project or the Crystallography Open Database and relaxing it with the learned potential PET-OMat"}, "ground_state": {"method": "r²SCAN", "program": "our DFT code", "energy_above_hull_meV_per_atom": 10, "magnetic_order": "none"}, "notes_on_the_results": {"notes": ["The remaining notes are on the crystal's structure and ground state.", "The crystal lies 10 meV per atom above another structure of this formula, one built by analogy with a form of SmAu₄Al₈Si, in space group I4/mmm."]}, "run_times": {"this_property": ["Our DFT code, r²SCAN single point with Bader charges (14 atoms, 324 k-points): 39 s on 4 vCPUs (AMD EPYC)."]}}